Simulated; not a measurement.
{"formula": "C12H16O3", "space_group": "P-1", "property": "spin–orbit splittings at the band edges", "method": {"name": "r²SCAN with spin–orbit coupling", "program": "dft", "known_error": "In our tests on 11 semiconductors with no atom heavier than tellurium, r²SCAN's split-off energies were typically 5% under the measured ones (in Carrier and Wei, arXiv:cond-mat/0403409), while its gaps are usually too narrow, and its spin splittings have had only one test against measurement (Sakano et al., arXiv:1205.3005)."}, "notes": ["The bands, and so the gap, were made self-consistent with spin–orbit coupling, with no atom moved.", "The crystal has an inversion, which with time reversal keeps every level twofold, so no band's spins are split.", "Coordinates of k are in the reciprocal axes of the conventional cell.", "The remaining notes are on the crystal's structure and ground state.", "In a crystal of molecules, the gap in r²SCAN+rVV10 was typically 35 to 45% narrower than by G₀W₀ in our tests."], "values": {"r²SCAN_gap_without_the_coupling_eV": 2.97, "r²SCAN_gap_with_the_coupling_eV": 2.97, "valence_top_at": "near k = (0.17, 0, 0.5)", "conduction_bottom_at": "near k = (0.42, −0.17, 0.25)", "valence_spin_splitting_meV": 0, "valence_spin_splitting_coefficient_α_eV_Å": 0, "conduction_spin_splitting_meV": 0, "conduction_spin_splitting_coefficient_α_eV_Å": 0}, "structure": {"cell": {"a": 7.087, "b": 7.929, "c": 10.304, "alpha": 74.86, "beta": 69.11, "gamma": 88.66}, "sites": [["C", "2i", -0.0008, 0.27, 0.4914], ["C", "2i", 0.1404, 0.7402, 0.0925], ["C", "2i", 0.1655, 0.6943, 0.5729], ["C", "2i", 0.2007, 0.846, 0.6289], ["C", "2i", 0.2091, 0.885, 0.1184], ["C", "2i", 0.2347, 0.5828, 0.1146], ["C", "2i", 0.3558, 0.8177, 0.7017], ["C", "2i", 0.3702, 0.8762, 0.168], ["C", "2i", 0.3993, 0.9813, 0.7402], ["C", "2i", 0.3952, 0.5736, 0.1632], ["C", "2i", 0.4357, 0.0319, 0.1977], ["C", "2i", 0.4629, 0.7189, 0.1897], ["H", "2i", 0.0338, 0.8581, 0.4297], ["H", "2i", 0.0127, 0.3669, 0.5463], ["H", "2i", 0.0431, 0.3553, 0.9752], ["H", "2i", 0.0561, 0.8721, 0.7043], ["H", "2i", 0.1247, 0.5727, 0.6606], ["H", "2i", 0.1461, 0.2686, 0.4073], ["H", "2i", 0.1373, 1.0064, 0.0992], ["H", "2i", 0.2328, 0.3401, 0.1127], ["H", "2i", 0.2487, 0.965, 0.5384], ["H", "2i", 0.3071, 0.6739, 0.4911], ["H", "2i", 0.2617, 0.0162, 0.8169], ["H", "2i", 0.3004, 0.7079, 0.7993], ["H", "2i", 0.4103, 0.2909, 0.7744], ["H", "2i", 0.4425, 0.0937, 0.6441], ["H", "2i", 0.4647, 0.4509, 0.1795], ["H", "2i", 0.497, 0.7802, 0.6308], ["O", "2i", 0.0177, 0.2477, 0.9536], ["O", "2i", 0.1624, 0.4452, 0.0865], ["O", "2i", 0.3555, 0.171, 0.1762]], "relaxed_in": "r²SCAN+rVV10", "starting_structure": "a measured one from the Crystallography Open Database"}, "ground_state": {"method": "r²SCAN+rVV10", "program": "dft", "energy_above_hull_meV_per_atom": 131, "magnetic_order": "none"}, "notes_on_the_results": {"notes": ["Without the coupling, neither edge is a threefold level that lies clear of the other bands, so no split-off energy is given.", "The remaining notes are on the crystal's structure and ground state.", "Its volume ends 9% smaller than in the measured structure from which it began. The calculation leaves out thermal and zero-point expansion."]}, "run_times": {"this_property": ["r²SCAN single point, 2 runs (62 atoms): 8 s (24 k-points) and 16 s (84 k-points) on 16 vCPUs (AMD EPYC).", "r²SCAN single point with band energies, 2 runs (62 atoms, 24 k-points): 14 s (bands at 52 k-points) and 24 s (bands at 108 k-points) on 16 vCPUs (AMD EPYC).", "r²SCAN+SOC single point with band energies (62 atoms, 24 k-points, with a search for the band edges over many further k-points): 25 s on 16 vCPUs (AMD EPYC).", "Together these used 23 vCPU-minutes."]}}